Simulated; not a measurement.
{"formula": "Bi2W2O9", "space_group": "Pbcn", "property": "point defect", "of": {"defect": "interstitial Bi"}, "method": {"name": "HSE06 supercell at one k-point, with the atoms held where r²SCAN left them after a search in PBEsol, and corrected for its size", "program": "VASP 6.6.1, with our DFT code for the band gap and the permittivities, and pydefect 0.10.1 for the correction", "known_error": "This sort of defect wasn't checked systematically, but donors' levels deeper than 0.1 eV were 0.3 eV from measured ones on average, and anion vacancies' 0.5 eV."}, "notes": ["Charges from +3 to −1 were calculated, in a supercell of 208 atoms whose images lie 10.9 Å apart. There, at one mean-value k-point, away from Γ, VASP relaxed 19 defect structures with PBEsol, and then, with r²SCAN, the best at each charge that the defect held. A relaxation stops, often at its first step in the second functional, once it is predicted to gain under 4 meV more in the first or 8 meV in the second, and that gain is counted. One that runs out of steps may have up to 50 meV left. The size correction (after Kumagai and Oba) uses a static permittivity of 31 to 56 by axis.", "The search stops at a charge of +3, though the defect has more electrons to lose. So a level may be missing where the Fermi level is low.", "Only its likeliest places were calculated, so a lower one may have been missed. Only the nearest neighbours are listed, so longer bonds may be left out.", "In such a compound of Bi and W, HSE06's gap may be too wide as well as too narrow, and the levels' depths err with it."], "structure": {"cell": {"a": 23.836, "b": 5.436, "c": 5.458}, "sites": [["Bi", "8d", 0.1963, 0.2282, 0.1342], ["W", "8d", 0.0764, 0.2543, 0.6666], ["O", "4c", 0, 0.6911, 0.25], ["O", "8d", 0.0655, 0.0424, 0.4254], ["O", "8d", 0.0879, 0.4694, 0.9937], ["O", "8d", 0.1515, 0.1809, 0.7268], ["O", "8d", 0.2498, 0.012, 0.4141]], "relaxed_in": "r²SCAN", "starting_structure": "a measured one from the Crystallography Open Database"}, "values": {"host_band_gap_eV": 3.57, "stable_charges": null, "transition_levels": [{"charges": "+3/+1", "above_valence_band_eV": null, "below_conduction_band_eV": null}, {"charges": "+1/-1", "above_valence_band_eV": null, "below_conduction_band_eV": null}]}, "ground_state": {"method": "r²SCAN", "program": "our DFT code", "energy_above_hull_meV_per_atom": 0, "magnetic_order": "none"}, "notes_on_the_results": {"notes": ["VASP then ran HSE06 on four of the defect's structures and on the perfect cell, with the atoms held. Those are the states that were stable in r²SCAN or might become so, and the hybrid hasn't tested any other charge. The valence-band top is the perfect cell's highest level, moved by r²SCAN's step from its k-point to the true top, and the gap of 3.6 eV is HSE06's by our DFT code. These values leave out spin–orbit coupling, which narrows the ground state's gap by 0.09 eV.", "As the Fermi level rises through the gap, the defect's charge seems to go from +3 to +1, then −1. (+3/+1) isn't settled: at a charge of +2, the search for a trapped electron found only one that has at most a quarter of its orbital on any one atom, and whose depth this method can't give. Such a carrier can still be a small polaron that one atom shares with its neighbours. By r²SCAN or r²SCAN+rVV10, with the self-interaction taken out, most that we examined had over two thirds of their orbital on seven atoms. Whatever that state's energy, the charges +3 and +1 cross 2.48 eV above the valence-band top and 1.09 eV below the conduction-band bottom. The charge of +1 may not be stable at all, since the state at a charge of +2 may lie lower. (+1/−1) isn't settled, and came out 2.99 eV above the valence-band top and 0.58 eV below the conduction-band bottom. It takes more than one electron at once, but there the charge 0 lies 0.08 eV higher, so near that a negative U isn't shown.", "Counting from the valence-band top, the study from r²SCAN's energies, in the same gap, has (+3/+1) unsettled at 2.41 eV; (+1/−1) at 2.88 eV. Not all of that study's levels are settled.", "At a charge of +3, it has 8 O at 2.32 to 2.80 Å. At a charge of +1, it has 8 O at 2.25 to 2.68 Å. At a charge of −1, it has 7 O at 2.34 to 2.84 Å.", "The remaining notes are on the crystal's structure and ground state.", "The crystal's relaxation began in space group Pna2_1 with 52 atoms in the primitive cell, and ended within 0.03 Å of the higher symmetry of space group Pbcn.", "Without spin–orbit coupling, a wide gap in r²SCAN of an oxide of Bi is typically within about 10% of the measured edge of absorption."]}, "run_times": {"this_property": ["Our DFT code, r²SCAN single point (52 atoms, 18 k-points): 45 s on 4 vCPUs (AMD EPYC).", "Our DFT code, r²SCAN single point (52 atoms, 50 k-points): 35 s on 16 vCPUs (AMD EPYC).", "Our DFT code, HSE06 single point with band energies (52 atoms, 18 k-points, bands at 4 k-points): 6.8 min on 32 vCPUs (AMD EPYC).", "Our DFT code, r²SCAN single point with band energies (52 atoms, 30 k-points, bands at 4 k-points): 36 s on 16 vCPUs (AMD EPYC).", "Our DFT code, r²SCAN DFPT Γ-point phonons, permittivity and Born charges with their ground state (52 atoms, 24 k-points, further k-points of its own for the field's response): 12 min on 16 vCPUs (AMD EPYC).", "pydefect, finite-size charge corrections, 32 runs: 3 to 7 s each on 4 vCPUs, summing to 2.1 min.", "Its runs, timed or not, include those on the perfect crystal, and the semilocal search for the defect's structures."]}}